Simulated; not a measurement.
{"formula": "Sr2FePtO6", "space_group": "P2_1/c", "property": "magnetic ground state among collinear orders", "method": {"name": "r²SCAN+U (U = 2.5 eV on Fe)", "program": "dft", "known_error": "On oxides and halides with a U in our tests, it told rightly whether a magnet has a net moment or is an antiferromagnet in 158 of 184, missed measured ordered moments by 0.3 μB on average, and gave an order to 10 of 11 that really have none. Its competing phases and elements may have used any of our builds. Put on one zero, their energies agreed within 0.13 meV per atom in nine of ten, but about one magnetic run in fifty ended in another state."}, "notes": ["The moments are spins alone, and a site's is that within a sphere whose radius is about 0.4 of its atom's shortest bond.", "A label such as O1 counts that element's sites, in the structure's order.", "The values with spin–orbit coupling rest on a further run, with no atom moved and the spins started along c. All the others leave it out.", "The magnetic orders were compared without spin–orbit coupling, which is strong on Pt, and can change which is lowest."], "caution": "Some of these results are doubtful; see the notes after them.", "structure": {"cell": {"a": 5.592, "b": 5.553, "c": 9.651, "beta": 125.39}, "sites": [["Sr", "4e", 0.252, 0.0144, 0.7499], ["Fe", "2a", 0, 0, 0], ["Pt", "2d", 0.5, 0, 0.5], ["O", "4e", 0.2024, 0.0031, 0.2509], ["O", "4e", 0.2555, 0.7282, 0.0252], ["O", "4e", 0.2972, 0.2299, 0.025]], "relaxed_in": "r²SCAN+U (U = 2.5 eV on Fe)", "starting_structure": "a calculated one from the Alexandria database"}, "values": {"magnetic_order": "ferromagnetic", "kind_of_order_is_decided_in_this_method": false, "net_moment_μB_per_formula_unit": 6.0, "magnetisation_T": 0.57, "site_moments_μB": {"Fe": 3.93, "Pt": 0.43, "O1": 0.19, "O2": 0.19, "O3": 0.19}, "spin_polarisation_at_fermi_level_percent": -98, "whole_band_gap_of_the_insulating_spin_eV": 2.29, "with_spin_orbit": {"sizes_of_spin_moments_μB": {"Fe": 3.93, "Pt": 0.31, "O": 0.16}, "net_spin_moment_μB_per_formula_unit": 5.64}, "without_it_on_the_same_k_points": {"sizes_of_spin_moments_μB": {"Fe": 3.93, "Pt": 0.43, "O": 0.19}, "net_spin_moment_μB_per_formula_unit": 6.0}, "list_of_orders": [{"order": "parallel spins", "energy_meV_per_magnetic_atom": 0}, {"order": "spins opposed in 2/5 of the Fe–Fe pairs at 5.57 Å (0.1 μB on Pt)", "energy_meV_per_magnetic_atom": 1.3}, {"order": "spins opposed in 1/6 of the Fe–Pt pairs at 3.94 Å and 2/5 of the Fe–Fe pairs at 5.57 Å", "energy_meV_per_magnetic_atom": 1.9}]}, "ground_state": {"method": "r²SCAN+U", "program": "dft", "energy_above_hull_meV_per_atom": 0}, "notes_on_the_results": {"notes": ["By their coarse meshes of k-points, the list's energies can be several meV off.", "The polarisation is averaged over about 0.1 eV, and is negative since it favours the minority spin.", "In r²SCAN the crystal comes out antiferromagnetic instead.", "The magnetic order is undecided, since the lowest states are too close to rank with confidence. One of them has opposed spins and no net moment, and the values are for another. The pairs that O bridges at over 140° are Fe–O–Pt at 3.94 Å (164 to 165°).", "This is the lowest state found from 20 collinear starts. The list's distances and energies, per Fe or Pt atom, are from rougher runs with fewer k-points, on the structure relaxed from parallel spins. The list leaves out further states, from +2.5 up.", "The electrons with a U may settle in several states, and this is the lowest that a search found in this cell.", "It is a half-metal, with its gap in the majority spin.", "The crystal comes out as a metal with its U, which suits insulators: a U favours moments, and an order of charges or orbitals that would open a gap can be missed.", "Spin–orbit coupling takes the ground state's density of states at the Fermi level from 0.32 to 0.40 per eV per atom."]}}